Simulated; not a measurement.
{"formula": "Zn2InGaO5", "space_group": "P6_3/mmc", "property": "Seebeck coefficient against doping and temperature", "of": {"carriers": "holes"}, "method": {"name": "Boltzmann equation at a constant relaxation time, on r²SCAN's bands with spin–orbit coupling", "program": "The DFT code and BoltzTraP2 26.3.1", "known_error": "In our only tests with gaps over 1 eV in r²SCAN, on three oxides and TiCoSb, whose gaps reach 2.2 eV, it fell short of all 14 measured coefficients, typically by a third. Our checks add no k-points between the lines that a note describes, so a value can occasionally be off by several times what they show, above all where many bands cross near an edge, as in a supercell."}, "notes": ["Each mass is that of one parabolic band with as many holes and the same conductivity or Seebeck coefficient.", "While one sign of carrier conducts, the coefficient depends on how the relaxation time changes with energy, and not on its length. The second set of values has scattering in proportion to the density of states, which in doped crystals missed measurements by more, nearly always falling short, and sometimes had the wrong sign.", "Doping only moves the Fermi level in the static crystal's bands, which is crude at 10²¹ per cm³. Phonon drag and polarons are left out, and whether the crystal can be so doped or so heated isn't calculated.", "The remaining notes are on the crystal's structure and ground state.", "The gap of an oxide of Zn, Cd, In or tetravalent Sn in r²SCAN is often half the real one."], "caution": "Some of these results are doubtful; see the notes after them.", "structure": {"cell": {"a": 3.3, "c": 22.372}, "sites": [["Zn", "4f", "1/3", "2/3", 0.1357], ["In", "2a", 0, 0, 0], ["Ga", "2b", 0, 0, 0.25], ["O", "2c", "1/3", "2/3", 0.25], ["O", "4e", 0, 0, 0.1623], ["O", "4f", "1/3", "2/3", 0.0482]], "relaxed_in": "r²SCAN", "starting_structure": "a calculated one from the Materials Project"}, "values": {"net_doping_per_cm3": [1e+18, 1e+19, 1e+20, 1e+21], "seebeck_coefficient_microvolt_per_K": {"300 K": [698, 500, 307, 138], "600 K": [791, 592, 395, 203], "900 K": [837, 639, 441, 246]}, "seebeck_coefficient_with_scattering_by_density_of_states_microvolt_per_K": {"300 K": [626, 428, 238, 104], "600 K": [735, 537, 341, 159], "900 K": [778, 585, 388, 194]}, "seebeck_coefficient_by_axis_microvolt_per_K": {"a": {"300 K": [698, 500, 307, 137], "600 K": [788, 590, 392, 200], "900 K": [832, 634, 435, 240]}, "c": {"300 K": [null, null, null, null], "600 K": [null, null, null, null], "900 K": [null, null, null, null]}}, "conductivity_over_relaxation_time_1e18_per_ohm_m_s": {"300 K": [0.0091, 0.091, 0.9, 9.0], "600 K": [0.0087, 0.087, 0.87, 8.6], "900 K": [0.0077, 0.077, 0.77, 7.4]}, "conductivity_over_relaxation_time_by_axis_1e18_per_ohm_m_s": {"a": {"300 K": [0.013, 0.13, 1.3, 13], "600 K": [0.013, 0.13, 1.3, 12], "900 K": [0.011, 0.11, 1.1, 11]}, "c": {"300 K": [null, null, null, null], "600 K": [null, null, null, null], "900 K": [null, null, null, null]}}, "undoped_seebeck_coefficient_microvolt_per_K": {"900 K": -856}, "undoped_seebeck_coefficient_with_scattering_by_density_of_states_microvolt_per_K": {"900 K": -961}, "undoped_seebeck_coefficient_by_axis_microvolt_per_K": {"a": {"900 K": -790}, "c": {"900 K": null}}, "undoped_conductivity_over_relaxation_time_1e18_per_ohm_m_s": {"900 K": 0.00016}, "undoped_conductivity_over_relaxation_time_by_axis_1e18_per_ohm_m_s": {"a": {"900 K": 0.00017}, "c": {"900 K": null}}, "undoped_carriers_of_each_sign_per_cm3": {"900 K": 1400000000000000.0}, "fermi_level_below_the_valence_band_top_eV": {"300 K": [-0.14, -0.08, -0.02, 0.07], "600 K": [-0.34, -0.22, -0.1, 0.04], "900 K": [-0.57, -0.39, -0.21, -0.02]}, "conductivity_mass_in_electron_masses": {"300 K": [3.1, 3.1, 3.1, 3.1], "600 K": [3.2, 3.2, 3.2, 3.3], "900 K": [3.7, 3.7, 3.7, 3.8]}, "seebeck_mass_in_electron_masses": {"300 K": [4.9, 4.9, 5.0, 5.4], "600 K": [5.0, 5.0, 5.0, 4.9], "900 K": [4.8, 4.8, 4.8, 4.7]}, "highest_power_factor_over_relaxation_time_1e10_W_per_m_K2_s": {"300 K": 17, "600 K": 35, "900 K": 45}, "doping_at_that_power_factor_per_cm3": {"300 K": 1e+21, "600 K": 1e+21, "900 K": 1e+21}, "seebeck_coefficient_at_that_power_factor_microvolt_per_K": {"300 K": 138, "600 K": 203, "900 K": 246}, "gap_of_these_bands_eV": 1.8}, "ground_state": {"method": "r²SCAN", "program": "dft", "energy_above_hull_meV_per_atom": 16, "magnetic_order": "none"}, "notes_on_the_results": {"notes": ["The bands have a gap of 1.80 eV, against a gap of 1.82 eV without spin–orbit coupling.", "The sums count the calculated bands' states within 1.2 eV of the band edges, with BoltzTraP2's limit on the Fermi function's argument (fd._FD_XMAX) set to 60. For the second set, our script finds the mean squared velocity at each energy in bins of 0.005 meV, on up to eight randomly shifted k-meshes.", "BoltzTraP2 interpolated the bands from 189 k-points that symmetry leaves distinct, and misses further points near the edges by about 1 meV. The crystal's lattice planes lie up to 22.4 Å apart, so each k-point near a band edge was put on a line of 16 across the zone, at right angles to those planes. As a check, the sums were repeated with lines of half as many, and with a Fourier series that is smoother from one line to the next, each time with other random shifts. That changes the given tables of Seebeck coefficients and conductivities by 5% or less, with a coefficient's size taken as at least 86 μV/K and at most 500. Any that it changes by over 5%, or doesn't give, is null, as is an axis's coefficient wherever its conductivity is. So is any mass or power factor that rests on one, or itself changes by over 10%, or whose best doping isn't settled.", "The undoped values hang on the gap, and the coefficient above all on the assumption that electrons and holes have the same relaxation time. At 900 K they hold only for a perfect crystal, since a real one's defects can outnumber so few carriers. At 300 and 600 K so few carriers cross the gap that they aren't given.", "The values without an axis are for grains of all orientations side by side. It can conduct under 5% as well along c as it does at best, so the coefficient there is of little use.", "The highest power factor is sought among the dopings of 10¹⁷ to 10²¹ per cm³ that give the coefficient the carriers' own sign, and leave the Fermi level within 0.5 eV of the gap. At 300, 600 and 900 K it is still rising at one of those limits."]}, "run_times": {"this_property": ["r²SCAN+SOC single point with band energies, 4 runs (18 atoms, 49 k-points): from 13 s (bands at 14 k-points) to 80 s (bands at 145 k-points) on 16 vCPUs, summing to 2.1 min.", "BoltzTraP2, band interpolation and Boltzmann transport, 3 runs (18 atoms, 17 bands): from 25 s (105 irreducible k-points) to 83 s (189 irreducible k-points) on 4 vCPUs (AMD EPYC), summing to 2.8 min.", "Together these used 45 vCPU-minutes."]}}